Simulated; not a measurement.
{"formula": "NaNdSe2", "space_group": "R-3m", "property": "electronic permittivity and Born charges", "method": {"name": "HSE06 perturbation theory, with the ions held, on the structure from r²SCAN+rVV10", "program": "our DFT code", "known_error": "In our tests of HSE06 on 19 crystals without moments, the electronic permittivity was typically 2% from the measured one, and at worst 35% too low, but no tested crystal had 4f in the core."}, "notes": ["The indices and the reflectance, at normal incidence, hold well below the gap and above the vibrations, and the polarisability is by Clausius and Mossotti's relation. A single permittivity is a mean over directions, and the single index and the reflectance follow from the mean electronic permittivity. The principal indices are listed lowest first, and the birefringence is their spread.", "Tensors have x along a and y in the plane of a and b, and a Born tensor is that of the atom at its site's listed position, with a row for each direction of the field.", "The structure's stability wasn't tested in HSE06.", "The remaining notes are on the crystal's structure and ground state.", "Nd is calculated as trivalent, with its 4f electrons held in the core, so their moment and levels are left out. Its PAW file is pslibrary's, regenerated with an added f projector that was set by agreement with VASP.", "The gap in r²SCAN+rVV10 is usually too narrow, but the 4f levels that are left out, above all Pr's and Tb's, can really lie inside a wide gap, and make the real one narrower still."], "caution": "Some of these results are doubtful; see the notes after them.", "values": {"electronic_permittivity": 5.46, "refractive_index": 2.34, "principal_refractive_indices": [2.151, 2.424, 2.424], "birefringence": 0.273, "reflectance_below_the_gap": 0.16, "electronic_polarisability_Å3_per_formula_unit": 15.3, "electronic_permittivity_tensor": [[5.88, 0, 0], [0, 5.88, 0], [0, 0, 4.62]], "born_charges_e": [{"site": "Na", "mean": 1.3, "tensor": [[1.13, 0, 0], [0, 1.13, 0], [0, 0, 1.65]]}, {"site": "Nd", "mean": 3.67, "tensor": [[4.42, 0, 0], [0, 4.42, 0], [0, 0, 2.16]]}, {"site": "Se", "mean": -2.48, "tensor": [[-2.77, 0, 0], [0, -2.77, 0], [0, 0, -1.91]]}]}, "structure": {"cell": {"a": 4.248, "c": 20.638}, "sites": [["Na", "3a", 0, 0, 0], ["Nd", "3b", 0, 0, 0.5], ["Se", "6c", 0, 0, 0.2468]], "relaxed_in": "r²SCAN+rVV10", "starting_structure": "a calculated one from the Materials Project"}, "ground_state": {"method": "r²SCAN+rVV10", "program": "our DFT code", "energy_above_hull_meV_per_atom": 0, "magnetic_order_without_4f_moments": "none"}, "notes_on_the_results": {"notes": ["The field's k-mesh was a little too coarse. So HSE06's response is corrected by two thirds of the change that r²SCAN shows from that mesh to a converged one, since HSE06's electronic permittivity changed by about that share in our tests. Uncorrected, the mean electronic permittivity is 5.31."]}, "run_times": {"this_property": ["Our DFT code, HSE06 single point (4 atoms, 49 k-points): 15 s on 16 vCPUs (AMD EPYC).", "Our DFT code, HSE06 DFPT permittivity and Born charges with their ground state (4 atoms, 49 k-points): 1.9 min on 16 vCPUs (AMD EPYC).", "Our DFT code, r²SCAN DFPT permittivity and Born charges with their ground state, 2 runs (4 atoms): 36 s (49 k-points) and 3.2 min (196 k-points, 256-point k-mesh for the field's response in a reduced basis, 1,944-point k-mesh for the sum of the electric susceptibility) on 4 vCPUs.", "Together these used 49 vCPU-minutes."]}}